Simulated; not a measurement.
{"formula": "HfS3", "space_group": "P2_1/m", "property": "point defect", "of": {"defect": "interstitial H"}, "method": {"name": "r²SCAN+rVV10 supercell at one k-point, searched from several starting structures in PBEsol, corrected for its size, and set against HSE06's band edges", "program": "VASP 6.6.1, with our DFT code for the band edges and the permittivity, and pydefect 0.10.1 for the correction", "known_error": "Hydrogen's levels were 0.07 eV from measured ones on average in eight semiconductors; formation energies were 0.5 eV off for Schottky and Frenkel pairs, nearly all in halides, and a like calculation of neutral oxygen vacancies was 0.8 eV off."}, "notes": ["H₂ is taken as no richer than at 1000 K and 1 bar, and all else is at 0 K. Steam and hydrogen's other gaseous compounds are counted only as solids at 0 K, so in a crystal that hydrogen reduces easily the true formation energy is higher.", "Only a few of its possible places were calculated, so a lower one may have been missed. Only the nearest neighbours are listed, so longer bonds may be left out.", "The remaining notes are on the crystal's structure and ground state.", "The gap in r²SCAN+rVV10 is typically 20 to 30% too narrow, by our tests."], "values": {"host_band_gap_eV": 1.97, "stable_charges": [1, -1], "transition_levels": [{"charges": "+1/-1", "above_valence_band_eV": 1.03, "below_conduction_band_eV": 0.94}], "formation_energy_with_fermi_level_at_valence_band_top_eV": {"+1": 0.36, "0": 1.9, "-1": 2.43}, "formation_energy_with_fermi_level_in_mid_gap_eV": 1.35, "growth_for_these_energies": {"favours_the_defect": "most", "chemical_potentials_from_elements_at_0_K_eV": {"H": -0.71}, "in_equilibrium_with": ["H₂ gas at 1000 K and 1 bar"]}}, "structure": {"cell": {"a": 5.104, "b": 3.596, "c": 8.987, "beta": 97.43}, "sites": [["Hf", "2e", 0.2149, 0.25, 0.3453], ["S", "2e", 0.0302, 0.25, 0.8277], ["S", "2e", 0.6233, 0.25, 0.8301], ["S", "2e", 0.7377, 0.25, 0.4466]], "relaxed_in": "r²SCAN+rVV10", "starting_structure": "a calculated one from the Materials Project"}, "ground_state": {"method": "r²SCAN+rVV10", "program": "our DFT code", "energy_above_hull_meV_per_atom": 0, "magnetic_order": "none"}, "notes_on_the_results": {"notes": ["Charges from +1 to −1 were calculated, in a supercell of 48 atoms whose images lie 9.7 Å apart. There, at one k-point, VASP relaxed twelve defect structures with PBEsol, and then, with r²SCAN+rVV10, the best at each charge that the defect held. A relaxation stops, often at its first step in the second functional, once it is predicted to gain under 4 meV more in the first or 8 meV in the second, and that gain is counted. One that runs out of steps may have up to 50 meV left. The size correction (after Kumagai and Oba) uses a static permittivity of 5.8 to 14.6 by axis.", "Aligned by the mean electrostatic potential, HSE06's valence-band top lies 0.34 eV below r²SCAN+rVV10's, and its conduction-band bottom 0.20 eV above r²SCAN+rVV10's, whose gap is 1.43 eV with the supercell's settings. These values leave out spin–orbit coupling, which hardly changes the ground state's gap. Unless it is said below, a deep level stays put while those edges move, so its depth changes by that edge's shift.", "The level (+1/−1) takes more than one electron at once (negative U), and there the charge 0 lies 0.50 eV higher.", "At a charge of +1, it has 1 S at 1.39 Å. At a charge of −1, it has 2 S at 1.53 Å."]}, "run_times": {"this_property": ["Our DFT code, r²SCAN single point, 2 runs (8 atoms): 3 s (60 k-points) and 7 s (252 k-points) on 4 vCPUs (AMD EPYC).", "Our DFT code, r²SCAN single point with band energies, 4 runs (8 atoms): from 4 s (60 k-points, bands at 11 k-points) to 10 s (120 k-points, bands at 4 k-points) on 4 vCPUs, summing to 27 s.", "Our DFT code, HSE06 single point with band energies (8 atoms, 96 k-points, bands at 4 k-points): 96 s on 16 vCPUs (Intel Xeon).", "Our DFT code, r²SCAN DFPT Γ-point phonons, permittivity and Born charges with their ground state (8 atoms, 96 k-points, 640-point k-mesh for the field's response in a reduced basis): 3.9 min on 16 vCPUs (AMD EPYC).", "pydefect, finite-size charge corrections, 12 runs: 2 to 3 s each on 4 vCPUs (Intel Xeon), summing to 25 s.", "Its runs, timed or not, include those on the perfect crystal, and any on an element, but not those behind its hull of competing phases."]}}